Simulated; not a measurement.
{"material": "amorphous Hf₀.₆Ga₀.₄O₁.₅₄N₀.₁₇ on GaN", "family": "amorphous insulators on GaN and silicon carbide", "design": {"channel": "GaN", "host": "Hf", "guest": "Ga", "share": 0.4, "nitrogen": 0.1}, "what": "one cell of amorphous Hf₀.₆Ga₀.₄O₁.₅₄N₀.₁₇", "formula": "Ga16Hf24N6O63", "method": "Quenched from the melt with the learned potential PET-MAD, which also gave the vibrations, and relaxed with its cell in r²SCAN (our DFT code). The gap with vibrations is from one snapshot, so its difference from the gap at rest is noisy. A gap is at Γ. It passes over one filled level for every 20 anions, and up to as many empty ones that are spread over fewer than ten atoms. The optical permittivity is from r²SCAN in VASP.", "check_against_measurements": {"summary": "Barriers for holes were compared with 18 photoemission values from three groups, mostly of simple oxides on GaN. A change of insulator within one group's values was 0.63 eV off, against 1.03 eV for predicting no change, but among the metal oxides alone it was hardly better than predicting no change. Barriers for electrons failed the same check (1.6 eV off, no better than no change), and oxynitrides, the interface's own dipole and the other properties are unchecked.", "properties": {"barrier for holes": {"bar": "missed, with an error in a change of 0.63 eV, where 0.5 was allowed and predicting no change gives 1.03", "least_change_taken_as_resolved": "0.65 eV"}}, "failed": {"barrier for electrons": "an error in a change of 1.63 eV, against a bar of 0.50 and 1.60 for predicting no change"}}, "known_limit": "Against 12 measured cases on GaN and SiC, ten of this method's conduction edges were within about 0.8 eV, as often high as low. MgO's was about 3 eV too low, and that of an oxide of Al and Ti 1.5 eV too high. So a change in the barrier for electrons between insulators was no better than predicting none.", "caveats": ["By our own rule, a cell is partly crystallised if its cations' strongest Bragg peak is over half a perfect crystal's. Glassy ones have 0.15 to 0.4 of it, and some lie between.", "The hybrid's gaps of these glasses can miss those of real films by about 2 eV either way. Silica's is 9.9 eV against a measured 8.9 (Afanas'ev and Stesmans, 2000), and MgO's barriers on GaN are 2.3 eV for holes and 0.1 for electrons, against a measured 1.2 and 2.8 (Supardan and colleagues, 2019)."], "quench_ps": 14.4, "partly_crystallised": false, "density_g_cm3": 7.617, "optical_permittivity_zz": 4.024, "gap_ev": {"r2scan": 3.422, "hse06": 4.371, "dielectric_dependent_pbe0": 5.096, "dielectric_dependent_pbe0_with_vibrations": 4.926}, "cations": {"Ga": {"anions_around": 4.438, "median_bond_angstrom": 1.896}, "Hf": {"anions_around": 6.375, "median_bond_angstrom": 2.124}}, "largest_force_left_ev_angstrom": 0.034, "structure_from_learned_potential": {"lattice_angstrom": [[11.246, 0.0, 0.0], [0.0, 11.246, 0.0], [0.0, 0.0, 11.246]], "sites_fractional": [["Ga", 0.46, 0.1336, 0.2316], ["O", 0.9088, 0.4145, 0.4743], ["N", 0.8601, 0.5654, 0.992], ["Ga", 0.1162, 0.2342, 0.5691], ["O", 0.051, 0.4133, 0.0465], ["O", 0.3967, 0.9634, 0.2242], ["O", 0.1237, 0.9242, 0.3363], ["O", 0.7962, 0.2684, 0.6773], ["O", 0.3269, 0.572, 0.9711], ["O", 0.599, 0.2317, 0.874], ["Hf", 0.5666, 0.4439, 0.2471], ["O", 0.5694, 0.2854, 0.1599], ["O", 0.0385, 0.3512, 0.6667], ["O", 0.5657, 0.2022, 0.6259], ["O", 0.963, 0.9709, 0.9931], ["Ga", 0.7553, 0.5448, 0.4197], ["Hf", 0.4893, 0.6309, 0.0087], ["O", 0.1318, 0.8631, 0.8265], ["Ga", 0.942, 0.6319, 0.8657], ["Hf", 0.3785, 0.9163, 0.0432], ["O", 0.1594, 0.6009, 0.1094], ["Ga", 0.5935, 0.2372, 0.4598], ["Hf", 0.1899, 0.7179, 0.9481], ["Hf", 0.7077, 0.9978, 0.3426], ["Hf", 0.276, 0.6137, 0.2533], ["O", 0.4025, 0.1433, 0.8031], ["O", 0.7382, 0.4359, 0.2962], ["O", 0.9152, 0.5541, 0.7089], ["Hf", 0.5368, 0.7614, 0.3045], ["Hf", 0.1051, 0.9371, 0.6551], ["O", 0.1425, 0.5791, 0.5892], ["O", 0.7026, 0.068, 0.1682], ["O", 0.7646, 0.2042, 0.426], ["Hf", 0.3118, 0.335, 0.3762], ["Ga", 0.924, 0.839, 0.0807], ["O", 0.6868, 0.4716, 0.7945], ["Hf", 0.5907, 0.58, 0.681], ["O", 0.1731, 0.0833, 0.7313], ["N", 0.3531, 0.7523, 0.3616], ["O", 0.2745, 0.4303, 0.2116], ["Hf", 0.8581, 0.7046, 0.6222], ["Ga", 0.7362, 0.4727, 0.9493], ["O", 0.8888, 0.7727, 0.7892], ["O", 0.3497, 0.7928, 0.901], ["Ga", 0.0208, 0.0585, 0.3718], ["Hf", 0.6472, 0.9273, 0.0684], ["Hf", 0.834, 0.9343, 0.8529], ["Hf", 0.2286, 0.4308, 0.0384], ["O", 0.3381, 0.3067, 0.0049], ["Ga", 0.1327, 0.4779, 0.7223], ["N", 0.7239, 0.9958, 0.7207], ["O", 0.4998, 0.4151, 0.6854], ["Hf", 0.5752, 0.0587, 0.8018], ["Hf", 0.3767, 0.2875, 0.6981], ["Ga", 0.3744, 0.1633, 0.9625], ["O", 0.5589, 0.1065, 0.3606], ["Hf", 0.8453, 0.1008, 0.6159], ["O", 0.261, 0.0413, 0.9881], ["O", 0.1168, 0.6711, 0.3536], ["O", 0.6051, 0.5041, 0.0481], ["O", 0.7148, 0.0517, 0.9446], ["O", 0.486, 0.0892, 0.0668], ["O", 0.0183, 0.7319, 0.9993], ["O", 0.8887, 0.6477, 0.4436], ["O", 0.1322, 0.345, 0.4341], ["N", 0.4968, 0.3595, 0.3924], ["O", 0.4218, 0.6728, 0.6457], ["O", 0.5499, 0.67, 0.8424], ["O", 0.2581, 0.3892, 0.7739], ["O", 0.9262, 0.7377, 0.209], ["O", 0.0446, 0.1991, 0.9445], ["Hf", 0.288, 0.6846, 0.5281], ["O", 0.7976, 0.317, 0.94], ["O", 0.2268, 0.8383, 0.5786], ["Hf", 0.6863, 0.2098, 0.0471], ["Hf", 0.0632, 0.5059, 0.4327], ["O", 0.897, 0.952, 0.3221], ["O", 0.8351, 0.2676, 0.1453], ["O", 0.6793, 0.8551, 0.2334], ["O", 0.7666, 0.983, 0.5095], ["O", 0.499, 0.9221, 0.6859], ["O", 0.9737, 0.8331, 0.5549], ["O", 0.514, 0.7893, 0.1008], ["O", 0.9787, 0.4716, 0.2711], ["O", 0.5854, 0.8758, 0.4322], ["O", 0.1095, 0.5869, 0.847], ["O", 0.2554, 0.8045, 0.1181], ["Ga", 0.6426, 0.3172, 0.7366], ["Hf", 0.9839, 0.7978, 0.3716], ["O", 0.7213, 0.4981, 0.5734], ["O", 0.3204, 0.1953, 0.2771], ["O", 0.2879, 0.2489, 0.5518], ["N", 0.6846, 0.7308, 0.6256], ["Ga", 0.9426, 0.2943, 0.0182], ["O", 0.5251, 0.9286, 0.9205], ["Ga", 0.4535, 0.7921, 0.771], ["Ga", 0.8733, 0.4084, 0.6366], ["Hf", 0.8772, 0.3059, 0.3179], ["Ga", 0.6406, 0.8889, 0.5941], ["N", 0.0248, 0.0934, 0.5377], ["O", 0.6183, 0.6167, 0.3566], ["O", 0.0046, 0.1921, 0.2906], ["O", 0.4504, 0.592, 0.1976], ["Ga", 0.2729, 0.8815, 0.2908], ["O", 0.2806, 0.5279, 0.4133], ["O", 0.7762, 0.831, 0.003], ["Hf", 0.9794, 0.5742, 0.1244], ["Hf", 0.1037, 0.0483, 0.8935], ["O", 0.9538, 0.0259, 0.7564]]}, "structure_after_r2scan": {"lattice_angstrom": [[11.399, 0.111, -0.083], [0.111, 11.118, 0.186], [-0.083, 0.186, 11.171]], "sites_fractional": [["Ga", 0.4677, 0.1382, 0.2259], ["O", 0.9132, 0.4143, 0.4826], ["N", 0.8621, 0.5672, 0.9983], ["Ga", 0.126, 0.2146, 0.5884], ["O", 0.0473, 0.4077, 0.0641], ["O", 0.4026, 0.9544, 0.2227], ["O", 0.1228, 0.9242, 0.3302], ["O", 0.7982, 0.2716, 0.6829], ["O", 0.3238, 0.572, 0.9783], ["O", 0.5953, 0.2411, 0.8717], ["Hf", 0.5651, 0.4433, 0.2523], ["O", 0.5654, 0.2823, 0.1606], ["O", 0.05, 0.3479, 0.6707], ["O", 0.5698, 0.1972, 0.6276], ["O", 0.9618, 0.9757, 0.988], ["Ga", 0.7538, 0.5478, 0.4218], ["Hf", 0.4841, 0.6294, 0.0111], ["O", 0.1307, 0.867, 0.8241], ["Ga", 0.946, 0.6301, 0.8697], ["Hf", 0.3775, 0.9194, 0.0389], ["O", 0.1568, 0.6022, 0.1165], ["Ga", 0.5967, 0.231, 0.4602], ["Hf", 0.1912, 0.7201, 0.9514], ["Hf", 0.709, 0.9838, 0.3347], ["Hf", 0.2742, 0.6091, 0.2603], ["O", 0.4024, 0.149, 0.7967], ["O", 0.7348, 0.4336, 0.3049], ["O", 0.9237, 0.5495, 0.7189], ["Hf", 0.5288, 0.7613, 0.3023], ["Hf", 0.0962, 0.9307, 0.6508], ["O", 0.1404, 0.5808, 0.5933], ["O", 0.7009, 0.0614, 0.161], ["O", 0.771, 0.2096, 0.4409], ["Hf", 0.3104, 0.3231, 0.3768], ["Ga", 0.9269, 0.8409, 0.0756], ["O", 0.6845, 0.4818, 0.8041], ["Hf", 0.5903, 0.5903, 0.6852], ["O", 0.1633, 0.0936, 0.7193], ["N", 0.3487, 0.7488, 0.3635], ["O", 0.2751, 0.4257, 0.2152], ["Hf", 0.8526, 0.6965, 0.6214], ["Ga", 0.7378, 0.4787, 0.9585], ["O", 0.8908, 0.7726, 0.7851], ["O", 0.348, 0.7943, 0.9], ["Ga", 0.0201, 0.0586, 0.3648], ["Hf", 0.6463, 0.9218, 0.0604], ["Hf", 0.833, 0.9349, 0.8452], ["Hf", 0.2198, 0.4323, 0.0441], ["O", 0.3206, 0.3052, 0.001], ["Ga", 0.1392, 0.4757, 0.7282], ["N", 0.723, 0.0007, 0.714], ["O", 0.5189, 0.4196, 0.6672], ["Hf", 0.5767, 0.067, 0.7935], ["Hf", 0.3941, 0.2919, 0.6822], ["Ga", 0.3681, 0.1666, 0.9534], ["O", 0.5715, 0.1053, 0.355], ["Hf", 0.8406, 0.1054, 0.6024], ["O", 0.2567, 0.0437, 0.9763], ["O", 0.1154, 0.6645, 0.3564], ["O", 0.6062, 0.5052, 0.0552], ["O", 0.7093, 0.0534, 0.938], ["O", 0.4807, 0.0891, 0.0607], ["O", 0.0196, 0.7324, 0.9954], ["O", 0.877, 0.6583, 0.4381], ["O", 0.1347, 0.3326, 0.4368], ["N", 0.4936, 0.3528, 0.3941], ["O", 0.4215, 0.6792, 0.6477], ["O", 0.5465, 0.6735, 0.8466], ["O", 0.2795, 0.3985, 0.7515], ["O", 0.9306, 0.7408, 0.2077], ["O", 0.0378, 0.2064, 0.9412], ["Hf", 0.286, 0.6822, 0.532], ["O", 0.7959, 0.3188, 0.9436], ["O", 0.2203, 0.8374, 0.5748], ["Hf", 0.6827, 0.2108, 0.0451], ["Hf", 0.0698, 0.4951, 0.4421], ["O", 0.8964, 0.9524, 0.3179], ["O", 0.8255, 0.2699, 0.1525], ["O", 0.6761, 0.8442, 0.2287], ["O", 0.7662, 0.9782, 0.5042], ["O", 0.4987, 0.9311, 0.6801], ["O", 0.9741, 0.8259, 0.5568], ["O", 0.5121, 0.7868, 0.0968], ["O", 0.9751, 0.4714, 0.2807], ["O", 0.584, 0.8711, 0.4279], ["O", 0.1148, 0.574, 0.8612], ["O", 0.2524, 0.809, 0.1137], ["Ga", 0.652, 0.3284, 0.7399], ["Hf", 0.9855, 0.7956, 0.3724], ["O", 0.7385, 0.5175, 0.5842], ["O", 0.3261, 0.1848, 0.2783], ["O", 0.2961, 0.2354, 0.5504], ["N", 0.6842, 0.7384, 0.634], ["Ga", 0.9387, 0.2927, 0.0291], ["O", 0.5216, 0.9298, 0.9129], ["Ga", 0.4547, 0.8036, 0.7741], ["Ga", 0.8855, 0.4055, 0.6461], ["Hf", 0.8801, 0.3093, 0.3234], ["Ga", 0.6382, 0.8952, 0.5914], ["N", 0.0195, 0.0895, 0.5312], ["O", 0.611, 0.6129, 0.3606], ["O", 0.004, 0.1955, 0.2803], ["O", 0.4465, 0.5893, 0.2017], ["Ga", 0.2718, 0.8834, 0.2876], ["O", 0.2797, 0.5193, 0.4216], ["O", 0.7791, 0.831, 0.9996], ["Hf", 0.9803, 0.5747, 0.1315], ["Hf", 0.0957, 0.0562, 0.8862], ["O", 0.9504, 0.0296, 0.752]]}, "run_times": ["r²SCAN and HSE06 on the channel's crystal in our DFT code (4 atoms): 11 s on 16 vCPUs (Intel Xeon).", "melt, quench and vibrations of the glass with PET-MAD, 6 runs (109 atoms): 2,004 to 2,450 s each on 4 vCPUs (AMD EPYC).", "r²SCAN relaxation of the glass in our DFT code, 6 runs (109 atoms): 331 to 1,352 s each on 16 vCPUs (Intel Xeon).", "levels of the glass in our DFT code, once with HSE06 and twice with dielectric-dependent PBE0, 6 runs (109 atoms): 667 to 1,414 s each on 16 vCPUs (Intel Xeon).", "melt and quench of the insulator on the channel with PET-MAD, 10 runs (285 atoms): 552 to 1,284 s each on 16 vCPUs (AMD EPYC, Intel Xeon).", "r²SCAN relaxation of the stack in our DFT code, 10 runs (375 atoms): 332 to 1,032 s each on 16 vCPUs (AMD EPYC, Intel Xeon)."]}